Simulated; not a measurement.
{"formula": "CrO2", "space_group": "P4_2/mnm", "property": "an insulator's band gap by Slater's half-occupation idea, a semilocal stand-in for GW", "method": {"name": "the DFT-1/2 method, starting from the crystal as relaxed in r²SCAN+U (U = 1 eV on Cr)", "program": "VASP 6.6.1; Quantum ESPRESSO 7.5 for the free atoms' tabulated potentials", "run_in": "PBEsol-1/2", "in_general": "Ferreira, Marques and Teles's method (2008) adds to PBEsol the change in an atom's potential on losing half an electron, cut off to give the widest gap. It is self-consistent, without spin–orbit coupling. Against Tran and Blaha's measured gaps (2017), ours average 0.3 eV too wide for 32 semiconductors (at worst 1.0), and too narrow for five wide-gap oxides (0.5), seven wide-gap halides (1.0), and copper(I) oxide and halides (0.9). Quantum ESPRESSO's atomic code gives that change in the potential, and VASP the levels. Our own scripts trim the change, add it to the PAW data, choose the shells and radii, and find the band edges.", "caveats": ["The method is poor for magnets. In our tests the gaps of Fe₂O₃, MnO and NiO lay 0.6, 1.6 and 3.3 eV under the measured ones, Cr₂O₃'s wasn't widened, and CoO's and EuO's stayed closed. Both spins have the same correction here, but Doumont, Tran and Blaha (2019) did little better on the first five with one that depends on the spin. It can also err the other way: ferromagnetic GdN got a least direct gap of 1.9 eV, for a measured optical gap of 0.9 (Trodahl et al., 2007).", "Its base functional and its rule for d shells were kept here partly because the alternatives overshot measured gaps further, and this crystal may have been among those compared."]}, "notes": ["The method is poor for magnets. In our tests the gaps of Fe₂O₃, MnO and NiO lay 0.6, 1.6 and 3.3 eV under the measured ones, Cr₂O₃'s wasn't widened, and CoO's and EuO's stayed closed. Both spins have the same correction here, but Doumont, Tran and Blaha (2019) did little better on the first five with one that depends on the spin. It can also err the other way: ferromagnetic GdN got a least direct gap of 1.9 eV, for a measured optical gap of 0.9 (Trodahl et al., 2007)."], "caution": "Some of these results are doubtful; see the notes after them.", "structure": {"cell": {"a": 4.41, "c": 2.925}, "sites": [["Cr", "2a", 0, 0, 0], ["O", "4f", 0.3025, 0.3025, 0]], "relaxed_in": "r²SCAN+U (U = 1 eV on Cr)", "starting_structure": "a measured one from the Crystallography Open Database"}, "values": {"band_gap_in_PBEsol-1/2_in_eV": 0, "excess_of_the_least_direct_gap_over_the_band_gap_in_PBEsol-1/2_in_eV": null}, "notes_on_the_results": {"notes": ["Band gap in PBEsol-1/2, by VASP, on the structure and in the magnetic order that r²SCAN+U gave: none, so it is a metal. It began from free atoms with the ground state's moments, so a shell that has a choice of orbitals may have filled others than the ground state's.", "In plain PBEsol, the valence top's projection on the atoms' orbitals is 75% Cr d and 25% O p. Several sets of shells were tried. Of those that ended with their shells at the top, this one gave the widest gap. Half an electron was taken from Cr 3d.", "The radius was scanned on a coarser k-mesh, where plain PBEsol gives no gap, and its bands overlap by at least 1.22 eV. With Cr 3d's potential cut off at any of 9 radii from 0.44 to 2.86 Å, there is no gap.", "With the correction, the projection is 58% Cr d and 42% O p at the valence top, and 87% O p and 12% Cr d at the conduction bottom.", "Band gap in r²SCAN+U itself, by our DFT code in the ground state: none, so it is a metal.", "Moments within atomic spheres in PBEsol-1/2: Cr 1.79 μB (r²SCAN+U has 1.91), O 0.09 μB (r²SCAN+U has 0.16)."], "on_the_method": {"caveats": ["Band gap in PBEsol-1/2, by VASP, on the structure and in the magnetic order that r²SCAN+U gave: none, so it is a metal. It began from free atoms with the ground state's moments, so a shell that has a choice of orbitals may have filled others than the ground state's."]}}, "run_times": {"this_calculation": ["VASP, PBEsol-1/2 ground state and band-edge search, with the coarser runs that choose the correction (6 atoms, 350 k-points, spin-polarised): 13 min on 16 vCPUs (Intel Xeon)."]}}